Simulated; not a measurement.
{"formula": "CsK2Sb", "space_group": "Fm-3m", "property": "doping limits", "method": {"name": "r²SCAN+rVV10 supercells of the charged native defects, at one k-point, corrected for their size, and set against HSE06's band edges", "program": "VASP 6.6.1, with our DFT code for the band edges and the permittivity, and pydefect 0.10.1 for the correction", "known_error": "Where two crystals' limits differed by 0.75 eV or more, the one with the lower value had reached the higher measured carrier density in 26 of 26 p-type pairs, mostly against three oxides, and 36 of 47 n-type ones, and in wide gaps the limits can be too hopeful by 0.7 eV or more."}, "notes": ["The limits are from vacancies of Cs, K and Sb; interstitial Cs, K and Sb; the antisites Sb on Cs, Sb on K, Cs on Sb and K on Sb. Net charges are in brackets, with any spin. With its electrons paired, each is taken at its usual charges, or, if it has none, at growing charges of both signs, up to one that is too great for it, and beyond 4 only as far as its ions' full charges lead. Unpaired electrons are tried where one of those states has a level for them. A listed state needn't be the defect's stable one anywhere in the gap, and at a high charge may include carriers that the host traps beside it. The supercell has 48 atoms, and its images lie 12.1 Å apart. There, at one mean-value k-point, away from Γ, VASP relaxed 86 defect structures with PBEsol, and then, with r²SCAN+rVV10, each defect's best at each charge that it held. A relaxation stops, often at its first step in the second functional, once it is predicted to gain under 4 meV more in the first or 8 meV in the second, and that gain is counted. One that runs out of steps may have up to 50 meV left. The size correction (after Kumagai and Oba) uses a static permittivity of 13.3.", "A limit is the Fermi level at which the first of these native defects costs nothing, and says nothing of whether a dopant dissolves or is shallow.", "The remaining notes are on the crystal's structure and ground state.", "The gap in r²SCAN+rVV10 is typically 20 to 30% too narrow, by our tests.", "With spin–orbit coupling a gap in r²SCAN+rVV10 is usually too narrow, so it needn't be nearer the real one than the gap without."], "values": {"host_band_gap_eV": 1.77, "p_type_limit_above_valence_band_eV": -0.45, "n_type_limit_below_conduction_band_eV": 0.57, "growth_for_these_limits": "the best for each doping"}, "structure": {"cell": {"a": 8.547}, "sites": [["Cs", "4a", 0, 0, 0], ["K", "8c", 0.25, 0.25, 0.25], ["Sb", "4b", 0.5, 0.5, 0.5]], "relaxed_in": "r²SCAN+rVV10", "starting_structure": "a calculated one from the Materials Project"}, "ground_state": {"method": "r²SCAN+rVV10", "program": "our DFT code", "energy_above_hull_meV_per_atom": 0, "magnetic_order": "none"}, "notes_on_the_results": {"notes": ["Aligned by the mean electrostatic potential, HSE06's valence-band top lies 0.20 eV below r²SCAN+rVV10's, and its conduction-band bottom 0.12 eV below r²SCAN+rVV10's, whose gap is 1.69 eV with the supercell's settings. These values leave out spin–orbit coupling, which narrows the ground state's gap by 0.15 eV. The chemical potentials are bounded by the crystal's competing phases, calculated in our DFT code with r²SCAN+rVV10 at 0 K. Any lower form of its own formula is ignored.", "p-type limit: −0.45 eV, counted from the valence-band top into the gap, and so inside the band. Only with the Fermi level there would the Sb vacancy (3+) and Sb on K (3+, spin 1/2) cost nothing. This is in the growth that favours p-type doping most, with chemical potentials, counted from the elements at 0 K, of −0.61 eV for Cs, −0.43 eV for K and −0.90 eV for Sb, in equilibrium with solid K₃Sb from the Materials Project.", "In that growth, with the Fermi level at the valence-band top, the formation energies, in the order in which the donors would pin it, are 1.35 eV for the Sb vacancy (3+), 1.35 eV for Sb on K (3+, spin 1/2), 0.98 eV for the Sb vacancy (2+, spin 1/2), 1.10 eV for Sb on K (2+), 2.25 eV for Sb on K (4+), 3.10 eV for Cs on Sb (4+), 1.61 eV for Sb on Cs (2+), 2.48 eV for interstitial Sb (3+), 2.75 eV for Cs on Sb (3+, spin 1/2), 2.13 eV for interstitial Sb (2+, spin 1/2), 2.16 eV for K on Sb (2+), 1.16 eV for Sb on Cs (+, spin 1/2), 1.36 eV for Sb on K (+, spin 1/2), 2.94 eV for Cs on Sb (2+), 1.51 eV for interstitial K (+), 1.53 eV for the Sb vacancy (+), 1.57 eV for interstitial Sb (+), 2.34 eV for interstitial Cs (+), 3.24 eV for K on Sb (+, spin 1/2) and 4.23 eV for Cs on Sb (+, spin 1/2). Where a defect costs more at a greater charge, by these energies it never takes that charge with the Fermi level in the gap. Around the Sb vacancy (3+), its 8 nearest K (at first 3.70 Å away) move about 0.3 Å outwards, and its 6 nearest Cs (at first 4.27 Å away) move about 0.25 Å outwards.", "n-type limit: 0.57 eV, counted from the conduction-band bottom into the gap. With the Fermi level there, the Cs vacancy (−) costs nothing. This is in the growth that favours n-type doping most, with chemical potentials, counted from the elements at 0 K, of 0.00 eV for Cs, 0.00 eV for K and −2.38 eV for Sb, in equilibrium with elemental Cs and elemental K.", "In that growth, with the Fermi level at the conduction-band bottom, the formation energies, in the order in which the acceptors would pin it, are −0.57 eV for the Cs vacancy (−), −0.48 eV for the K vacancy (−), −0.29 eV for the Cs vacancy (2−, spin 1/2), 2.56 eV for Sb on Cs (4−), 2.26 eV for Sb on Cs (3−, spin 1/2), 1.89 eV for Sb on K (2−), 2.04 eV for Sb on Cs (2−), 5.69 eV for K on Sb (4−), 3.98 eV for K on Sb (2−), 2.03 eV for interstitial Sb (−), 4.50 eV for Cs on Sb (2−), 2.52 eV for Sb on K (−, spin 1/2), 2.72 eV for Sb on Cs (−, spin 1/2), 3.20 eV for K on Sb (−, spin 1/2) and 3.97 eV for Cs on Sb (−, spin 1/2). Where a defect costs more at a greater charge, by these energies it never takes that charge with the Fermi level in the gap. Around the Cs vacancy (−), its 8 nearest K (at first 3.70 Å away) move about 0.3 Å inwards, and its 6 nearest Sb (at first 4.27 Å away) move about 0.1 Å outwards.", "Interstitial Cs (2+), Sb on Cs (4+), Sb on Cs (3+), K on Sb (4+) and K on Sb (3+) are left out, since each doesn't hold that charge here, and takes electrons from the valence band or from distant atoms. The Sb vacancy (3−), the Sb vacancy (−), the Sb vacancy (2−), interstitial Sb (3−), Sb on K (4−), Cs on Sb (4−), Cs on Sb (3−) and K on Sb (3−) are left out, since each doesn't hold that charge here, and gives electrons to the conduction band or to distant atoms. Whether a defect holds a charge was tested only in PBEsol or r²SCAN, so a state that is left out might be held with the Fermi level between r²SCAN's band edge and HSE06's. The p-type limit lies beyond r²SCAN's own band edge, so such a state could pin the Fermi level sooner. A hole or an electron in a wide orbital that is made of a band's own states is taken to move with that band's edge from r²SCAN to HSE06. The formation energies above include that change, which is 0.40 eV for Sb on Cs (2+), 0.40 eV for Sb on K (4+), −0.49 eV for Cs on Sb (2−), −0.12 eV for Cs on Sb (−, spin 1/2), −0.24 eV for K on Sb (2−) and −0.49 eV for K on Sb (4−)."]}, "run_times": {"this_property": ["Our DFT code, r²SCAN single point, 2 runs (4 atoms): 3 s (4×4×4 k-mesh) and 3 s (6×6×6 k-mesh) on 4 vCPUs (AMD EPYC).", "Our DFT code, r²SCAN single point with band energies, 2 runs (4 atoms, 4×4×4 k-mesh): 3 s (bands at 11 k-points) and 4 s (bands at 32 k-points) on 4 vCPUs (AMD EPYC).", "Our DFT code, HSE06 single point with band energies (4 atoms, 4×4×4 k-mesh, bands at 1 k-point): 14 s on 16 vCPUs (AMD EPYC).", "Our DFT code, r²SCAN single point with band energies (4 atoms, 5×5×5 k-mesh, bands at 4 k-points): 5 s on 4 vCPUs (AMD EPYC).", "Our DFT code, r²SCAN DFPT Γ-point phonons, permittivity and Born charges with their ground state (4 atoms, 5×5×5 k-mesh, further k-points of its own for the field's response): 35 s on 4 vCPUs (AMD EPYC).", "pydefect, finite-size charge corrections, 127 runs: 2 to 3 s each on 4 vCPUs, summing to 4.4 min.", "Its runs, timed or not, include those on the perfect crystal, and any on an element, but not those behind its hull of competing phases."]}}